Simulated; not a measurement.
{"formula": "CsDyCdSe3", "space_group": "Cmcm", "property": "relaxed structure and formation energy", "method": {"name": "r²SCAN+rVV10", "program": "our DFT code", "known_error": "On compounds with a large volume per atom in our tests, it missed measured formation enthalpies by 0.06 eV per atom and volumes by 1.7% on average. Its competing phases and elements may have used any of our builds. Put on one zero, their energies agreed within 0.13 meV per atom in nine of ten, but about one magnetic run in fifty ended in another state."}, "notes": ["A learned potential took the relaxation's first steps, and DFT finished it. No distortion of lower symmetry was looked for, except any that an order of spins or orbitals brings, so the crystal may be unstable against one.", "The hull is built from a list of measured and predicted phases of these elements, in the same method. Most of those were relaxed by a learned potential and then loosely by DFT, which in a few left the potential's cell as it was.", "A label such as Se1 counts that element's sites, in the structure's order.", "The formation energy is relative to bcc Cs, hcp Dy (taken without spin, though weak 5d moments would lower that metal by about 20 meV per atom in r²SCAN with 4f frozen), hcp Cd and trigonal Se.", "Our list of phases has no other structure of this formula, so none was compared.", "Dy is calculated as trivalent, with its 4f electrons held in the core, so their moment and levels are left out. Its PAW file is pslibrary's, regenerated with an added f projector that was set by agreement with VASP.", "Holding 4f in the core leaves false steps in formation energy from one lanthanide to the next. The energy above the hull mostly cancels these steps. A frozen 4f shell overstates the lanthanides' contraction. In our r²SCAN tests against measured cells, insulators' volumes were typically 2% too large with Pr or Nd and 1 to 2% too small with Dy to Tm, against 0.5% too large with Y, La or Lu.", "The gap in r²SCAN+rVV10 is usually too narrow, but the 4f levels that are left out, above all Pr's and Tb's, can really lie inside a wide gap, and make the real one narrower still."], "structure": {"cell": {"a": 4.239, "b": 15.825, "c": 11.058}, "sites": [["Cs", "4c", 0, 0.257, 0.25], ["Dy", "4a", 0, 0, 0], ["Cd", "4c", 0, 0.543, 0.25], ["Se", "4c", 0, 0.9407, 0.25], ["Se", "8f", 0, 0.3792, 0.5439]], "relaxed_in": "r²SCAN+rVV10", "before_relaxation": {"source": "a measured one from the Crystallography Open Database", "space_group": "Cmcm", "cell": {"a": 4.242, "b": 15.827, "c": 11.083}, "sites": [["Cs", "4c", 0, 0.2574, 0.25], ["Dy", "4a", 0, 0, 0], ["Cd", "4c", 0, 0.5417, 0.25], ["Se", "4c", 0, 0.9402, 0.25], ["Se", "8f", 0, 0.3798, 0.5453]]}}, "values": {"formation_energy_eV_per_atom": -1.612, "energy_above_hull_meV_per_atom": 0, "band_gap_eV": 2.63, "gap_is_direct": false, "least_direct_gap_eV": 2.66, "density_g_per_cm3": 5.77, "volume_Å3_per_atom": 30.91, "magnetic_order_without_4f_moments": "none", "dimensions_of_bonding": 3, "is_polar": false, "nearest_neighbours_Å": {"Cd–Se": 2.59, "Dy–Se": 2.9, "Cs–Se": 3.6}, "neighbours": {"Cs": "8 Se (2 at 3.60, 2 at 3.78 and 4 at 3.79 Å)", "Dy": "6 Se (4 at 2.90 and 2 at 2.92 Å) [DySe₆ octahedron, angles 86 to 94°]", "Cd": "4 Se (2 at 2.59 and 2 at 2.67 Å) [CdSe₄ tetrahedron, angles 105 to 123°]", "Se1": "2 Cd at 2.67 Å, 2 Dy at 2.92 Å and 2 Cs at 3.60 Å", "Se2": "1 Cd at 2.59 Å, 2 Dy at 2.90 Å and 3 Cs (1 at 3.78 and 2 at 3.79 Å)"}, "shortest_distances_of_other_pairs_Å": {"Dy–Cd": 3.55, "Cs–Cd": 3.99}, "lowest_mixture_of_other_formulas": [{"formula": "CsDySe2", "space_group": "P6_3/mmc", "share_of_atoms": 0.667, "formation_energy_eV_per_atom": -2.046, "structure_is_by_analogy": true}, {"formula": "CdSe", "space_group": "P6_3mc", "share_of_atoms": 0.333, "formation_energy_eV_per_atom": -0.726, "structure_is_from": "the Materials Project"}], "energy_above_that_mixture_meV_per_atom": -6}, "measured": ["Measured at 153 K: a = 4.242 Å, b = 15.827 Å and c = 11.083 Å (Mitchell et al., Inorganic Chemistry, 2003; COD 4313794). The relaxed volume is 0.3% smaller. In the measured cell, the relaxed fractional coordinates put every atom within 0.03 Å of its measured place.", "Measured: band gap 2.51 eV (single crystal, (001) face).", "Measured: band gap 2.57 eV (single crystal, (010) face).", "Measured: density 5.755 g/cm³ (orthorhombic, 153 K, X-ray density).", "Measured: volume 31.00 Å³/atom (153 K, diffraction)."], "notes_on_the_results": {"notes": ["Through its 6 Se, Dy shares edges with 2 Dy and 4 Cd, and corners with 2 Dy (Dy–Se–Dy 142°). Through its 4 Se, Cd shares edges with 4 Dy, and corners with 2 Cd (Cd–Se–Cd 105°). That count leaves out Cs.", "The relaxed crystal is itself among the listed phases, one from the Materials Project, and the Materials Project or the COD lists a sample in its space group.", "No moments survive from a start with parallel spins.", "The band gap is indirect, from Γ to the zone-boundary point k = (0, 1, 0). The least direct gap lies at Γ. Here k is in the reciprocal axes of the conventional cell."]}, "run_times": {"relaxation_and_ground_state": ["Our DFT code, r²SCAN+rVV10 single point, 2 runs (12 atoms): 24 s (24 k-points, spin-polarised) and 26 s (120 k-points) on 4 vCPUs (AMD EPYC).", "Our DFT code, r²SCAN+rVV10 relaxation (12 atoms, 24 k-points, 6 steps): 20 s on 4 vCPUs (AMD EPYC).", "Our DFT code, r²SCAN+rVV10 single point with band energies (12 atoms, 24 k-points, bands at 49 k-points): 9 s on 16 vCPUs (AMD EPYC).", "Our DFT code, r²SCAN+rVV10 single point with band energies (12 atoms, 24 k-points, bands at 8 k-points): 19 s on 4 vCPUs (AMD EPYC).", "Together these used 8.3 vCPU-minutes."]}}